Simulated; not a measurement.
{"series": "F at the O vacancy of bixbyite In₂O₃ in a stack of amorphous Al₂O₃ on bixbyite In₂O₃(001), by its depth at interface 1, bixbyite In₂O₃(001) under amorphous Al₂O₃", "what_changes": "its depth, and with it the local bonds and strain, which differ from site to site", "about": "These values are gathered from the members' own records, and the series may have further members that aren't given here. A pair of members is compared in the methods that have both. The methods disagree on it if two put it in opposite orders, each by more than any stated margin, and it's otherwise too close to tell if one is within that margin. Signs are counted likewise. A percentage is null where the mean size is within the margin. Agreement between methods doesn't show that they're right.", "quantities": [{"quantity": "the binding energy against the free atoms or radicals, in eV, with the Fermi level at mid-gap in bixbyite In₂O₃", "methods_and_checks": ["Plane-wave PAW DFT, with waves that fade out about a cutoff of 510 eV and end at 561, the one k-point (¼, ¼, ¼) and 0.01 eV of Gaussian smearing. The meta-GGA r²SCAN and the screened hybrid HSE06 each relaxed all the atoms, at a fixed lattice. The learned potential PET-MAD proposed the forms. Each defect is in its lowest held charge, and a group such as OH is whole unless a note says otherwise. A layer's band edges are calculated apart, in the same functional on a k-mesh, and lined up by the potential at its inner atoms. They are the bulk material's, and lack a thin layer's confinement, though a monolayer's are those of the lone sheet. A crystal's have r²SCAN's shift from spin–orbit coupling, which nothing else has, and a glass's lie in the tails of its bands. Against 10 measured activation energies of H₂'s reaction with dangling bonds and of the H's loss, with zero-point terms, HSE06 was 0.35 eV off on average (16% of their size). That missed our marks, but beat predicting no change between like cases. The others' mean misses were: HISS 0.36 eV (17%), r²SCAN 0.39 eV (18%). At the Si and Ge of a channel, its barriers counted from H₂ in the gas were on average 0.33 eV too low (21%), and its energies to free an H atom 0.48 eV too high (18%). Some of the measured barriers count from H₂ dissolved in the oxide, which could move that first error by 0.1 eV (6%) either way. Those are all in Si, SiGe, SiC or SiO₂, and no other material's, passivant's or step's energy was checked. r²SCAN's anharmonic X–H stretches were on average 2.6% from 12 measured ones, some of them on free surfaces. That failed our check, as it did no better between like cases than predicting no change. Against 10 measured levels of dangling bonds at Si and SiC under SiO₂, HSE06 was 0.58 eV off on average (28% of the gap). That failed our check, as it did no better between like cases than predicting no change. On Si its +1/0 levels were on average 0.31 eV too low (28%), and its 0/−1 levels 0.13 eV too high (12%). On SiC those of a C adatom over a second-layer C, which may not be the measured centre, were 2.01 eV too high (62%). Against 46 measured levels of main-group defects in bulk crystals, placed in the middle of such stacks' channels, HSE06 gave a value for 43, and was 0.13 eV off on average (7% of the gap). That missed our marks, but beat predicting no change between like cases. Against 24 measured levels of transition metals placed likewise, HSE06 was 0.18 eV off on average (13% of the gap). That passed our check. Against 9 measured levels in insulators, which are less surely assigned, HSE06 gave a value for 7, and was 0.54 eV off on average (8% of the insulator's calculated gap), mostly too low. That missed our marks, but beat predicting no change between like cases. Against 36 measured valence offsets at insulators, HSE06 was 0.73 eV off on average (36% of their size), mostly too low. That missed our marks, but beat predicting no change between like cases. HSE06's isotropic hyperfine couplings were a median of 22% from 9 measured ones. That missed our marks, but beat predicting no change between like cases. On amorphous Al₂O₃ on bixbyite In₂O₃(001): The disorder of so small a cell leaves a built-in field of about 0.5 V/nm in the film, in HSE06, which shifts its levels with depth."], "members": [{"member": "at a depth of 0.0 Å (O172, which was bonded to two In and one Al)", "note": "At mid-gap HSE06 has the charge +2 when bare, and +1 with the passivant.", "HSE06": 5.45, "HISS": 5.6, "r²SCAN": 6.07}, {"member": "at a depth of 2.4 Å (O100, which was bonded to four In)", "note": "At mid-gap HSE06 has the charge +2 when bare, and +1 with the passivant.", "HSE06": 4.22, "HISS": 4.36, "r²SCAN": 4.86}, {"member": "at a depth of 4.7 Å (O83, which was bonded to four In)", "note": "At mid-gap HSE06 has the charge +2 when bare, and +1 with the passivant.", "HSE06": 4.42, "HISS": 4.55, "r²SCAN": 5.11}, {"member": "at a depth of 7.3 Å (O53, which was bonded to four In)", "note": "At mid-gap HSE06 has the charge +2 when bare, and +1 with the passivant.", "HSE06": 4.39, "HISS": 4.53, "r²SCAN": 4.99}], "agreement": {"margin": 0.05, "all methods": {"on_each_member's_sign": {"agree": 4, "disagree": 0}, "on_each_pair's_order": {"agree": 5, "disagree": 0, "too_close_to_tell": 1}}, "HISS against HSE06": {"on_each_member's_sign": {"agree": 4, "disagree": 0}, "on_each_pair's_order": {"agree": 5, "disagree": 0, "too_close_to_tell": 1}, "mean_difference": 0.14, "mean_absolute_difference_as_percent_of_the_mean_size": 3.0, "mean_absolute_difference_in_changes_between_members_as_percent_of_their_mean_size": 1.6}, "r²SCAN against HSE06": {"on_each_member's_sign": {"agree": 4, "disagree": 0}, "on_each_pair's_order": {"agree": 5, "disagree": 0, "too_close_to_tell": 1}, "mean_difference": 0.638, "mean_absolute_difference_as_percent_of_the_mean_size": 13.8, "mean_absolute_difference_in_changes_between_members_as_percent_of_their_mean_size": 7.8}}}, {"quantity": "the energy that passivation takes up, in eV, with atoms exchanged with their elements and the Fermi level at mid-gap in bixbyite In₂O₃", "methods_and_checks": ["Plane-wave PAW DFT, with waves that fade out about a cutoff of 510 eV and end at 561, the one k-point (¼, ¼, ¼) and 0.01 eV of Gaussian smearing. The meta-GGA r²SCAN and the screened hybrid HSE06 each relaxed all the atoms, at a fixed lattice. The learned potential PET-MAD proposed the forms. Each defect is in its lowest held charge, and a group such as OH is whole unless a note says otherwise. A layer's band edges are calculated apart, in the same functional on a k-mesh, and lined up by the potential at its inner atoms. They are the bulk material's, and lack a thin layer's confinement, though a monolayer's are those of the lone sheet. A crystal's have r²SCAN's shift from spin–orbit coupling, which nothing else has, and a glass's lie in the tails of its bands. Against 10 measured activation energies of H₂'s reaction with dangling bonds and of the H's loss, with zero-point terms, HSE06 was 0.35 eV off on average (16% of their size). That missed our marks, but beat predicting no change between like cases. The others' mean misses were: HISS 0.36 eV (17%), r²SCAN 0.39 eV (18%). At the Si and Ge of a channel, its barriers counted from H₂ in the gas were on average 0.33 eV too low (21%), and its energies to free an H atom 0.48 eV too high (18%). Some of the measured barriers count from H₂ dissolved in the oxide, which could move that first error by 0.1 eV (6%) either way. Those are all in Si, SiGe, SiC or SiO₂, and no other material's, passivant's or step's energy was checked. r²SCAN's anharmonic X–H stretches were on average 2.6% from 12 measured ones, some of them on free surfaces. That failed our check, as it did no better between like cases than predicting no change. Against 10 measured levels of dangling bonds at Si and SiC under SiO₂, HSE06 was 0.58 eV off on average (28% of the gap). That failed our check, as it did no better between like cases than predicting no change. On Si its +1/0 levels were on average 0.31 eV too low (28%), and its 0/−1 levels 0.13 eV too high (12%). On SiC those of a C adatom over a second-layer C, which may not be the measured centre, were 2.01 eV too high (62%). Against 46 measured levels of main-group defects in bulk crystals, placed in the middle of such stacks' channels, HSE06 gave a value for 43, and was 0.13 eV off on average (7% of the gap). That missed our marks, but beat predicting no change between like cases. Against 24 measured levels of transition metals placed likewise, HSE06 was 0.18 eV off on average (13% of the gap). That passed our check. Against 9 measured levels in insulators, which are less surely assigned, HSE06 gave a value for 7, and was 0.54 eV off on average (8% of the insulator's calculated gap), mostly too low. That missed our marks, but beat predicting no change between like cases. Against 36 measured valence offsets at insulators, HSE06 was 0.73 eV off on average (36% of their size), mostly too low. That missed our marks, but beat predicting no change between like cases. HSE06's isotropic hyperfine couplings were a median of 22% from 9 measured ones. That missed our marks, but beat predicting no change between like cases. On amorphous Al₂O₃ on bixbyite In₂O₃(001): The disorder of so small a cell leaves a built-in field of about 0.5 V/nm in the film, in HSE06, which shifts its levels with depth."], "members": [{"member": "at a depth of 0.0 Å (O172, which was bonded to two In and one Al)", "note": "At mid-gap HSE06 has the charge +2 when bare, and +1 with the passivant.", "HSE06": -4.67, "HISS": -4.95, "r²SCAN": -5.22}, {"member": "at a depth of 2.4 Å (O100, which was bonded to four In)", "note": "At mid-gap HSE06 has the charge +2 when bare, and +1 with the passivant.", "HSE06": -3.44, "HISS": -3.71, "r²SCAN": -4.0}, {"member": "at a depth of 4.7 Å (O83, which was bonded to four In)", "note": "At mid-gap HSE06 has the charge +2 when bare, and +1 with the passivant.", "HSE06": -3.65, "HISS": -3.9, "r²SCAN": -4.26}, {"member": "at a depth of 7.3 Å (O53, which was bonded to four In)", "note": "At mid-gap HSE06 has the charge +2 when bare, and +1 with the passivant.", "HSE06": -3.61, "HISS": -3.88, "r²SCAN": -4.13}], "agreement": {"margin": 0.05, "all methods": {"on_each_member's_sign": {"agree": 4, "disagree": 0}, "on_each_pair's_order": {"agree": 5, "disagree": 0, "too_close_to_tell": 1}}, "HISS against HSE06": {"on_each_member's_sign": {"agree": 4, "disagree": 0}, "on_each_pair's_order": {"agree": 5, "disagree": 0, "too_close_to_tell": 1}, "mean_difference": -0.268, "mean_absolute_difference_as_percent_of_the_mean_size": 7.0, "mean_absolute_difference_in_changes_between_members_as_percent_of_their_mean_size": 2.4}, "r²SCAN against HSE06": {"on_each_member's_sign": {"agree": 4, "disagree": 0}, "on_each_pair's_order": {"agree": 5, "disagree": 0, "too_close_to_tell": 1}, "mean_difference": -0.56, "mean_absolute_difference_as_percent_of_the_mean_size": 14.6, "mean_absolute_difference_in_changes_between_members_as_percent_of_their_mean_size": 7.5}}}]}